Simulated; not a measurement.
{"film": "amorphous InGaZnO₄ (cooled at 3 K/ps)", "defect": "one added H", "method": "Plane-wave PAW DFT in VASP 6.6.1, with the potentials In_d, Ga_d_GW, Zn, O and H, at 450 eV, in a periodic amorphous cell of about 72 metal atoms, made self-consistent at the one k-point (¼, ¼, ¼). Each run begins with a rough one in PBEsol, which in a charged cell gives a BRMIX warning, as it starts from neutral atoms. Every run is a single point at a structure that r²SCAN relaxed in our DFT code, in a cell that a learned potential had quenched. A defect's structure is a minimum from a search about one site. It needn't be the lowest there, nor its charge the stable one. The cell has one defect for about 100 O, and a uniform background cancels any charge. Its O are matched to the perfect film's by the least movement, which also names any vacant site, and a distance from the defect is from the nearest of that site and its H. r²SCAN and LAK are meta-GGAs, and HSE06 is a screened hybrid. A quadrupole coupling, as NMR sees it, is C_Q = eQV_zz/h, where V_zz is the largest principal value in size of the electric field gradient at the nucleus, with the atoms at rest and no spin. η is that tensor's asymmetry, from 0 to 1, and near 1 the sign of C_Q means little. Q is 2.85783 for ²H, −25.58 for ¹⁷O, 772 for ¹¹⁵In, 107 for ⁷¹Ga and 122 for ⁶⁷Zn, in mb (Pyykkö, Mol. Phys. 116, 1328, 2018), the last good to 8%. The cores are frozen, so their polarisation is left out. The atoms described are any H, any hydroxyl's O, the nearest metal to any H on metal and, where electrons are trapped, the nearby metal or pair of metals whose spheres gain most s electrons in r²SCAN. Beside an H, those must also match the metals that hold the electrons in our DFT code. If that leaves no O or no metal, the most changed one is added, which is that within 4 Å whose 1s level the defect moves most, up or down. In, Ga and Zn count as bonded to O within 2.65, 2.35 and 2.5 Å, and to H within 2.45, 2.2 and 2.25, and H to O within 1.3.", "film's_making": "The film is modelled by 8 cubic, periodic and stoichiometric cells of 168 atoms, with no surface and no hydrogen of their own. A learned potential cooled each from a melt, at 3 K/ps from 1,900 to 700 K, at no pressure. r²SCAN relaxed the cells to zero pressure, though a cube keeps a shear stress of about 1 GPa, and aged them: it put a vacancy (neutral, and +2) or a proton at each O, or a hydride beside each metal atom, relaxed, undid that and relaxed again, and kept any form that was over 0.04 eV lower with no O–O or metal–metal bond. A wider search can still find lower ones. A sputtered or ALD film isn't made so, and its structure may differ.", "known_errors": "Against PySCF's r²SCAN with all electrons in 11 small molecules, the gradients at In, Ga and Zn were on average 10 to 12% too small with the usual potentials, and 2 to 4% with semicore ones, which free the next s and p shells. With either they were about 4% too small at O, and 3% too large at H. In four cells of amorphous InGaZnO₄, semicore potentials raised In's by 10%, Ga's by 9% and Zn's by 4%. No value here is corrected for that. In five defects' cells with the usual potentials, a cutoff of 600 eV or four k-points moved an element's in r²SCAN by under 1% on average. No larger cell was tried, and no second code has repeated a film.", "lab_check": "Against seven measured couplings of Zn, Ga and O in crystalline oxides and hydroxides, r²SCAN's median miss was 20%, which misses our bar of 15%, LAK's 20% and HSE06's 18%. r²SCAN's were 20 to 26% too small at three Ga, 43% at the one Zn, and up to 17% too large at three O. With semicore potentials, which we tried afterwards, its median miss was 18%. We found none at In or H, or in a film.", "series": "Quadrupole couplings: added H atoms in amorphous InGaZnO₄ (cooled at 3 K/ps)", "cell": {"name": "cell 7, site 114", "atoms_with_no_defect": "In24 Ga24 Zn24 O96", "side_Å": 12.9, "film's_density_g/cm³": 5.88}, "charge": "−1", "hydrogen_is": "H on metal", "atoms_within_4_Å_of_the_defect_or_described_below,_by_their_numbers_in_this_cell,_xyz_in_Å": "H 168: 0.00 0.00 0.00; Zn 51: 1.10 0.62 -1.12; Zn 57: -1.37 1.26 0.23; In 15: -0.71 -1.89 0.80; O 127: -0.06 1.76 1.66; O 125: 0.28 -0.44 -2.53; O 148: -2.43 -0.40 0.82; O 85: 1.08 -2.41 -0.06; Ga 26: 0.98 0.42 2.43; O 116: -1.40 1.88 -1.61; O 159: 2.43 -0.33 1.55; O 140: -0.04 -1.11 2.71; Ga 31: -1.28 0.45 -2.82; O 75: -1.67 -2.57 -0.95; Zn 64: 0.86 -2.27 -2.13; O 114: 1.69 2.52 -1.11; O 136: 3.08 0.27 -0.96; Ga 46: 2.59 -2.12 0.90; In 19: 1.13 3.42 0.80; In 8: -3.38 -1.40 -0.84; O 137: -2.74 2.38 1.29; Ga 43: 3.77 0.72 0.76; O 162: -3.02 -0.20 -2.56", "about_this_form": ["This form came from a search for H on metal, which usually isn't the lowest at this charge: in r²SCAN a hydroxyl beside a metal–metal bond is often lower.", "The film doesn't go back once this defect is undone, so its changes include a lasting rearrangement."], "nuclei": [{"nucleus": "²H of atom 168", "is": "an H on metal", "neighbours_(and_how_many_O_each_metal_has)": "Zn at 1.69 Å (3 O), Zn at 1.87 Å (4 O), In at 2.18 Å (5 O); nearest O at 2.42 and 2.58 Å", "C_Q_MHz": {"r²SCAN": 0.041, "LAK": 0.041, "HSE06": 0.042}, "η": {"r²SCAN": 0.73, "LAK": 0.75, "HSE06": 0.77}}, {"nucleus": "¹⁷O of atom 127", "is": "the most changed O within 4 Å", "neighbours_(and_how_many_O_each_metal_has)": "Ga at 1.87 Å (4 O), Zn at 2.00 Å (4 O), Zn at 2.13 Å (4 O), In at 2.22 Å (6 O)", "from_the_defect_Å": 2.42, "in_the_perfect_film": "Ga at 1.88 Å (4 O), Zn at 1.97 Å (4 O), Zn at 2.08 Å (4 O), In at 2.27 Å (6 O)", "moved_from_there_Å": 1.02, "in_the_perfect_film_in_r²SCAN": {"C_Q_MHz": -2.94, "η": 0.28}, "C_Q_MHz": {"r²SCAN": -3.37, "LAK": -3.22, "HSE06": -3.48}, "η": {"r²SCAN": 0.79, "LAK": 0.84, "HSE06": 0.78}}, {"nucleus": "⁶⁷Zn of atom 51", "is": "the nearest metal to an H on metal", "neighbours": "O at 1.94, 1.99 and 2.01 Å; H at 1.69 Å; nearest metal Zn at 2.88 Å", "from_the_defect_Å": 1.69, "in_the_perfect_film": "O at 1.90, 1.98, 2.00 and 2.08 Å; nearest metal Zn at 2.95 Å", "moved_from_there_Å": 0.21, "in_the_perfect_film_in_r²SCAN": {"C_Q_MHz": -23.7, "η": 0.65}, "C_Q_MHz": {"r²SCAN": -20.5, "LAK": -20.7, "HSE06": -21.1}, "η": {"r²SCAN": 0.6, "LAK": 0.62, "HSE06": 0.62}}], "other_atoms_within_4_Å": {"columns": "the atom (and its neighbours), its distance from the defect in Å, C_Q in MHz in the perfect film in r²SCAN, the same here in r²SCAN, LAK and HSE06, and η here in r²SCAN", "rows": ["Zn 57 (4 O and 1 H, was 4 O) 1.87 16.9 -12.2 -12.3 -12.5 0.56", "In 15 (5 O and 1 H, was 5 O) 2.18 293 201 200 211 0.04", "O 125 (GaZn2) 2.58 5.23 5.22 4.90 5.34 0.64", "O 148 (In3Zn) 2.60 -2.79 -2.45 -2.28 -2.63 0.36", "O 85 (InGaZn) 2.64 4.76 5.37 5.06 5.53 0.28", "Ga 26 (4 O) 2.66 -6.0 12.4 12.3 12.7 0.56", "O 116 (InGaZn) 2.84 4.38 4.70 4.41 4.89 0.23", "O 159 (Ga3) 2.90 5.06 5.62 5.25 5.80 0.49", "O 140 (InGa2) 2.93 5.92 5.77 5.32 6.03 0.43", "Ga 31 (4 O) 3.13 13.3 14.2 14.1 14.8 0.65", "O 75 (In3) 3.21 4.72 4.39 4.00 4.65 0.72", "Zn 64 (4 O) 3.23 -18.8 -20.1 -20.3 -20.8 0.68", "O 114 (In3Zn) 3.23 1.23 1.72 1.58 1.77 0.19", "O 136 (InGa2Zn) 3.24 2.91 2.82 2.74 2.81 0.59", "Ga 46 (4 O) 3.47 15.8 -16.9 -17.0 -17.5 0.97", "In 19 (6 O) 3.69 -152 -147 -146 -156 0.26", "In 8 (6 O) 3.75 -86 158 158 167 0.44", "O 137 (InGaZn2) 3.85 2.35 2.57 2.44 2.69 0.51", "Ga 43 (5 O) 3.91 -14.8 -16.8 -16.8 -17.3 0.48", "O 162 (InGaZn2, was InGaZn) 3.96 3.73 -2.73 -2.65 -2.79 0.82"]}, "run_times": ["r²SCAN ground state, with core levels and field gradients, in VASP, 2 runs (168 to 169 atoms): 549 to 1,044 s each on 16 vCPUs (Intel Xeon).", "LAK ground state, with core levels and field gradients, in VASP (169 atoms): 752 s on 16 vCPUs (AMD EPYC).", "HSE06 ground state, with core levels and field gradients, in VASP (169 atoms): 4,014 s on 16 vCPUs (Intel Xeon)."]}